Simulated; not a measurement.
{"formula": "Ga4SnO8", "space_group": "C2/m", "property": "Seebeck coefficient against doping and temperature", "of": {"carriers": "electrons"}, "method": {"name": "Boltzmann equation at a constant relaxation time, on HSE06's bands with spin–orbit coupling, as our own script fitted them to its levels and r²SCAN's", "program": "The DFT code and BoltzTraP2 26.3.1"}, "notes": ["BoltzTraP2 interpolated the bands from 216 k-points that symmetry leaves distinct, and misses further points near the edges by about 1 meV.", "Each mass is that of one parabolic band with as many electrons and the same conductivity or Seebeck coefficient.", "The values without an axis are for grains of all orientations side by side. In so low a symmetry the axes are the conductivity's principal ones, which are found anew at each doping and temperature.", "While one sign of carrier conducts, the coefficient depends on how the relaxation time changes with energy, and not on its length. The second set of values has scattering in proportion to the density of states, which in doped crystals missed measurements by more, nearly always falling short, and sometimes had the wrong sign.", "The highest power factor is sought among the dopings of 10¹⁷ to 10²¹ per cm³ that give the coefficient the carriers' own sign, and leave the Fermi level within 0.5 eV of the gap.", "Doping only moves the Fermi level in the static crystal's bands, which is crude at 10²¹ per cm³. Phonon drag and polarons are left out, and whether the crystal can be so doped or so heated isn't calculated.", "The remaining notes are on the crystal's structure and ground state.", "The gap in r²SCAN is typically 20 to 30% too narrow, by our tests."], "caution": "Some of these results are doubtful; see the notes after them.", "structure": {"cell": {"a": 12.133, "b": 3.093, "c": 9.591, "beta": 123.43}, "sites": [["Ga", "4i", 0.2395, 0, 0.6335], ["Ga", "4i", 0.4649, 0, 0.2932], ["Sn", "2a", 0, 0, 0], ["O", "4i", 0.1037, 0, 0.6827], ["O", "4i", 0.172, 0, 0.2278], ["O", "4i", 0.3543, 0, 0.54], ["O", "4i", 0.4372, 0, 0.0834]], "relaxed_in": "r²SCAN", "starting_structure": "a calculated one from the Open Quantum Materials Database"}, "values": {"net_doping_per_cm3": [1e+18, 1e+19, 1e+20, 1e+21], "seebeck_coefficient_microvolt_per_K": {"300 K": [-333, -151, -41, null], "600 K": [-423, -231, -79, null], "900 K": [-476, -282, -113, null]}, "seebeck_coefficient_with_scattering_by_density_of_states_microvolt_per_K": {"300 K": [-285, -113, -24, null], "600 K": [-374, -186, -49, null], "900 K": [-426, -233, -74, null]}, "seebeck_coefficient_by_axis_microvolt_per_K": {"best conducting": {"300 K": [-333, -151, -41, null], "600 K": [-423, -231, -80, null], "900 K": [-477, -282, -113, null]}, "second": {"300 K": [-333, -151, -41, null], "600 K": [-423, -231, -79, null], "900 K": [-476, -281, -112, null]}, "third": {"300 K": [-333, -151, -41, null], "600 K": [-423, -231, -79, null], "900 K": [-476, -281, -113, null]}}, "conductivity_over_relaxation_time_1e18_per_ohm_m_s": {"300 K": [0.097, 0.96, 8.9, null], "600 K": [0.094, 0.93, 8.8, null], "900 K": [0.092, 0.91, 8.6, null]}, "conductivity_over_relaxation_time_by_axis_1e18_per_ohm_m_s": {"best conducting": {"300 K": [0.1, 1.0, 9.5, null], "600 K": [0.1, 1.0, 9.4, null], "900 K": [0.098, 0.97, 9.3, null]}, "second": {"300 K": [0.099, 0.98, 9.0, null], "600 K": [0.096, 0.95, 8.9, null], "900 K": [0.093, 0.93, 8.7, null]}, "third": {"300 K": [0.088, 0.87, 8.1, null], "600 K": [0.086, 0.85, 8.0, null], "900 K": [0.083, 0.83, 7.8, null]}}, "fermi_level_above_the_conduction_band_bottom_eV": {"300 K": [-0.03, 0.05, 0.26, null], "600 K": [-0.12, 0.01, 0.25, null], "900 K": [-0.23, -0.04, 0.23, null]}, "conductivity_mass_in_electron_masses": {"300 K": [0.29, 0.29, 0.32, null], "600 K": [0.3, 0.3, 0.32, null], "900 K": [0.31, 0.31, 0.33, null]}, "seebeck_mass_in_electron_masses": {"300 K": [0.29, 0.29, 0.3, null], "600 K": [0.29, 0.29, 0.3, null], "900 K": [0.29, 0.29, 0.3, null]}, "highest_power_factor_over_relaxation_time_1e10_W_per_m_K2_s": {"300 K": 2.2, "600 K": 6.2, "900 K": 11}, "doping_at_that_power_factor_per_cm3": {"300 K": 1e+19, "600 K": 4e+19, "900 K": 7e+19}, "seebeck_coefficient_at_that_power_factor_microvolt_per_K": {"300 K": -131, "600 K": -130, "900 K": -134}, "gap_of_these_bands_eV": 4.04}, "ground_state": {"method": "r²SCAN", "program": "dft", "energy_above_hull_meV_per_atom": 10, "magnetic_order": "none"}, "notes_on_the_results": {"notes": ["The bands are r²SCAN's, corrected by a fit to HSE06's own levels at 43 k-points. Near the edges the fit misses a point that is left out of it by about 4 meV, on average.", "The bands have a gap of 4.04 eV, against a gap of 2.91 eV in r²SCAN with spin–orbit coupling.", "Within 0.3 eV of their bottom, the conduction bands have minima at Γ (one valley).", "A null Seebeck coefficient at one doping is where the Fermi level would lie over 0.5 eV beyond the gap, which wasn't calculated."], "on_the_method": {"known_error": "In our only tests with gaps over 1 eV in r²SCAN, on three oxides and TiCoSb, whose gaps reach 2.2 eV, it fell short of all 14 measured coefficients, typically by a third."}}, "run_times": {"this_property": ["r²SCAN+SOC single point with band energies, 5 runs (13 atoms, 81 k-points): from 9 s (bands at 4 k-points) to 39 s (bands at 127 k-points) on 16 vCPUs, summing to 95 s.", "Gaussian-process model of a hybrid's correction to the bands, 3 runs: 2 s each on 4 vCPUs (AMD EPYC), summing to 6 s.", "HSE06+SOC single point with band energies, 2 runs (13 atoms, 36 k-points, light settings): 93 s (bands at 12 k-points) and 1.8 min (bands at 18 k-points) on 16 vCPUs (AMD EPYC).", "BoltzTraP2, band interpolation and Boltzmann transport (13 atoms, 10 bands, 216 irreducible k-points): 8 s on 4 vCPUs (AMD EPYC).", "BoltzTraP2, band interpolation and search for valleys (13 atoms, 10 bands, 216 irreducible k-points): 5 s on 4 vCPUs (AMD EPYC).", "Together these used 81 vCPU-minutes."]}}